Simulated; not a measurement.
{"formula": "ThWO4(TeO3)", "space_group": "P2_1/c", "property": "band gap under pressure", "method": {"name": "r²SCAN, from cells of slightly less and more volume with the shape and atoms relaxed, at 0 K", "program": "dft", "known_error": "In our tests of r²SCAN on nine mostly stiff crystals without moments, the gap's dE/d ln V was on average 1.0 eV from the measured one and its dE/dP 7 meV per GPa, though a soft crystal's error per GPa can be many times that."}, "notes": ["The slopes leave out spin–orbit coupling, which can change them.", "The remaining notes are on the crystal's structure and ground state.", "In a wide-gap oxide of Ti, V, Nb, Ta, Mo or W, the gap in r²SCAN is typically 0 to 15% below the measured edge of absorption, by our tests."], "structure": {"cell": {"a": 4.129, "b": 8.567, "c": 15.392, "beta": 92.88}, "sites": [["Th", "4e", 0.0037, 0.1373, 0.2752], ["W", "4e", 0.1046, 0.151, 0.5548], ["Te", "4e", 0.4167, 0.575, 0.6074], ["O", "4e", 0.003, 0.0868, 0.4357], ["O", "4e", 0.0078, 0.096, 0.848], ["O", "4e", 0.0281, 0.1477, 0.0405], ["O", "4e", 0.0374, 0.1366, 0.6758], ["O", "4e", 0.4726, 0.6458, 0.9449], ["O", "4e", 0.4909, 0.7333, 0.1688], ["O", "4e", 0.4934, 0.0699, 0.1991]], "relaxed_in": "r²SCAN", "starting_structure": "a measured one from the Crystallography Open Database"}, "values": {"gap_slope_with_pressure_meV_per_GPa": -54.6, "gap_slope_with_log_volume_eV": 5.44, "least_direct_gap_slope_with_log_volume_eV": 5.44, "hydrostatic_bulk_modulus_GPa": 99.7}, "ground_state": {"method": "r²SCAN", "program": "dft", "energy_above_hull_meV_per_atom": 0, "band_gap_eV": 3.74, "band_gap_with_spin_orbit_eV": 3.68, "magnetic_order": "none"}, "notes_on_the_results": {"notes": ["With 2% less and more volume (steps of 0.02 in ln V), and the shape and atoms relaxed, the pressure changes by +2.12 and −1.87 GPa, which is a bulk modulus of 99.7 GPa. Each 1% of volume changes a by 0.46%, b by 0.28% and c by 0.26%, and the angles too.", "The r²SCAN gap changes by −111 meV when squeezed and by +106 meV when stretched, so dE/d ln V is 5.44 eV and dE/dP is −54.6 meV per GPa.", "The gap stays direct, so the least direct gap has nearly the same slope."]}, "run_times": {"this_property": ["r²SCAN relaxation in a fixed cell, 7 runs (40 atoms, 80 k-points): from 34 s (5 steps) to 3.2 min (7 steps) on 16 vCPUs, summing to 12 min.", "r²SCAN single point with band energies, 3 runs (40 atoms, bands at 44 k-points): from 40 s (20 k-points) to 46 s (16 k-points) on 16 vCPUs (Intel Xeon), summing to 2.1 min.", "Together these used 3.7 vCPU-hours."]}}